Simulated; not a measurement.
{"formula": "CaEu3V4O12", "space_group": "Pm", "property": "magnetic ground state among collinear orders", "method": {"name": "r²SCAN+U (U = 1 eV on V)", "program": "dft", "known_error": "On oxides and halides with a U in our tests, it told rightly whether a magnet has a net moment or is an antiferromagnet in 158 of 184, missed measured ordered moments by 0.3 μB on average, and gave an order to 10 of 11 that really have none. Its competing phases and elements may have used any of our builds. Put on one zero, their energies agreed within 0.13 meV per atom in nine of ten, but about one magnetic run in fifty ended in another state."}, "notes": ["The moments are spins alone, and a site's is that within a sphere whose radius is about 0.4 of its atom's shortest bond.", "A label such as Eu1 counts that element's sites, in the structure's order.", "The polarisation is averaged over about 0.1 eV.", "Moments that are too large can reverse the polarisation's sign, as they do in iron.", "r²SCAN can make the volume of a compound of divalent Eu 5% too small. It also binds trivalent Eu too weakly, by about 0.6 eV for each Eu atom beyond its usual error, in our test against measurement."], "caution": "Some of these results are doubtful; see the notes after them.", "structure": {"cell": {"a": 5.399, "b": 7.746, "c": 5.396, "beta": 90.28}, "sites": [["Ca", "1a", -0.0045, 0, -0.0043], ["Eu", "1a", 0.4897, 0, 0.4897], ["Eu", "1b", 0.4973, 0.5, 0.4338], ["Eu", "1b", 0.9887, 0.5, 0.9349], ["V", "2c", 0.4921, 0.2474, 0.9626], ["V", "2c", 0.993, 0.2475, 0.4625], ["O", "1a", 0.5603, 0, 0.954], ["O", "1a", 0.929, 0, 0.4391], ["O", "1b", 0.0559, 0.5, 0.4782], ["O", "1b", 0.4313, 0.5, 0.9682], ["O", "2c", 0.1956, 0.2143, 0.7403], ["O", "2c", 0.283, 0.2213, 0.2449], ["O", "2c", 0.7009, 0.2797, 0.6787], ["O", "2c", 0.7853, 0.2838, 0.1864]], "relaxed_in": "r²SCAN+U (U = 1 eV on V)", "starting_structure": "a guess, made by putting other elements into another crystal's structure, and relaxing or resizing it with learned potentials"}, "values": {"magnetic_order": "ferrimagnetic", "kind_of_order_is_decided_in_this_method": false, "net_moment_μB_per_formula_unit": 6.5, "magnetisation_T": 0.34, "site_moments_μB": {"Eu1": 6.33, "Eu2": -6.33, "Eu3": 6.35, "V1": [1.16, -1.16], "V2": [0.94, -0.9], "O5": [0.03, -0.03], "O6": [0.02, -0.02], "O8": [0.03, -0.03]}, "spin_polarisation_at_fermi_level_percent": 31, "list_of_orders": [{"order": "the ground state's order (spins opposed in all of the V1–V1 pairs at 3.81 Å, none of the V1–V2 pairs at 3.81 Å, all of the V2–V2 pairs at 3.81 Å, all at 3.88 Å, all of the Eu2–Eu3 pairs at 3.76 Å and all of the Eu1–Eu2 pairs at 3.86 Å)", "energy_meV_per_magnetic_atom": -5.0}, {"order": "spins opposed in all of the V1–V1 pairs at 3.81 Å, none of the V1–V2 pairs at 3.81 Å, all of the V2–V2 pairs at 3.81 Å, all at 3.88 Å, none of the Eu2–Eu3 pairs at 3.76 Å and all of the Eu1–Eu2 pairs at 3.86 Å", "energy_meV_per_magnetic_atom": -4.7}, {"order": "spins opposed in all of the V1–V1 pairs at 3.81 Å, none of the V1–V2 pairs at 3.81 Å, all of the V2–V2 pairs at 3.81 Å, all at 3.88 Å, none of the Eu2–Eu3 pairs at 3.76 Å and none of the Eu1–Eu2 pairs at 3.86 Å", "energy_meV_per_magnetic_atom": -1.8}, {"order": "parallel spins", "energy_meV_per_magnetic_atom": 0}, {"order": "Eu opposed to V", "energy_meV_per_magnetic_atom": 14.1}, {"order": "spins opposed in all of the V1–V1 pairs at 3.81 Å, all of the V1–V2 pairs at 3.81 Å, all of the V2–V2 pairs at 3.81 Å, all at 3.88 Å, none of the Eu2–Eu3 pairs at 3.76 Å and none of the Eu1–Eu2 pairs at 3.86 Å", "energy_meV_per_magnetic_atom": 21}]}, "ground_state": {"method": "r²SCAN+U", "program": "dft", "energy_above_hull_meV_per_atom": 0}, "notes_on_the_results": {"notes": ["By their coarse meshes of k-points, the list's energies can be several meV off.", "Its Eu has a moment of about 6 μB, which marks it as trivalent, or nearly so. The real trivalent ion has no moment in its ground state, since its orbital moment, which is left out here, cancels its spin. r²SCAN+U also puts its one empty majority-spin 4f level at or just above the Fermi level, which closes any real gap or makes it far too narrow.", "The magnetic order is undecided, since the lowest states are too close to rank with confidence. One of them has a net moment of 19.4 μB per formula unit, and the values are for another. V spins are parallel out to 3.82 Å, and opposed in all of the V1–V1 pairs at 3.83 Å and in all of the V2–V2 pairs at 3.84 Å. Eu spins are opposed in all of the Eu2–Eu3 pairs at 3.78 Å and in all at 3.84 Å. The pairs of V spins that O bridges at over 140° are V–O–V at 3.82 Å (157 to 160°), 1/5 opposed; and V–O–V at 3.91 Å (160 to 161°), all opposed.", "This is the lowest state found from 52 collinear starts. The list's distances and energies, per Eu or V atom, are from rougher runs with fewer k-points, on the structure relaxed from parallel spins. With the two compared states relaxed and with the full k-points, this state lies 9.0 meV per Eu or V atom below parallel spins. The list leaves out further states, from −0.4 up.", "The electrons with a U may settle in several states, and this is the lowest that a search found in this cell.", "The minority spin has a gap of 0.08 eV, with the Fermi level within 0.05 eV of its upper edge. r²SCAN puts europium's filled 4f states too high, which often closes a gap, and then makes its magnetic order and spin polarisation unreliable. In that functional the crystal's electrons nearly fill whole bands, so the real one may well be a semiconductor."]}}